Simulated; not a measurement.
{"formula": "YAuSe2", "space_group": "Pmn2_1", "property": "spin–orbit splittings at the band edges", "method": {"name": "r²SCAN with spin–orbit coupling", "program": "dft", "known_error": "In our tests on 11 semiconductors with no atom heavier than tellurium, r²SCAN's split-off energies were typically 5% under the measured ones (in Carrier and Wei, arXiv:cond-mat/0403409), while its gaps are usually too narrow, and its spin splittings have had only one test against measurement (Sakano et al., arXiv:1205.3005)."}, "notes": ["The bands, and so the gap, were made self-consistent with spin–orbit coupling, with no atom moved.", "Coordinates of k are in the reciprocal axes of the conventional cell.", "The remaining notes are on the crystal's structure and ground state.", "The gap in r²SCAN+rVV10 is typically 20 to 30% too narrow, by our tests.", "With spin–orbit coupling a gap in r²SCAN+rVV10 is usually too narrow, so it needn't be nearer the real one than the gap without."], "structure": {"cell": {"a": 4.243, "b": 7.33, "c": 6.412}, "sites": [["Y", "2a", 0, 0.2481, 0], ["Au", "2a", 0, 0.7626, 0.058], ["Se", "2a", 0, 0.5361, 0.3348], ["Se", "2a", 0, 0.9348, 0.7292]], "relaxed_in": "r²SCAN+rVV10", "starting_structure": "a calculated one from the Alexandria database"}, "values": {"r²SCAN_gap_without_the_coupling_eV": 1.46, "r²SCAN_gap_with_the_coupling_eV": 1.33, "valence_top_at": "near k = (0.17, 0.01, 0.3)", "conduction_bottom_at": "near k = (0.49, 0.5, 0)", "valence_spin_splitting_meV": 3, "conduction_spin_splitting_meV": 12, "conduction_spin_splitting_coefficient_α_eV_Å": 0.38}, "ground_state": {"method": "r²SCAN+rVV10", "program": "dft", "energy_above_hull_meV_per_atom": 68, "magnetic_order": "none"}, "notes_on_the_results": {"notes": ["Without the coupling, neither edge is a threefold level that lies clear of the other bands, so no split-off energy is given.", "Spins at the valence edge: the band's two branches lie 2.7 meV apart. The edge is a valley away from the k-points at which time reversal makes them meet, so it has no linear coefficient. Of such points the band comes nearest to the edge at the zone-boundary point k = (0.5, 0.5, 0), 106 meV lower, near which its branches part by 2αk, with α of 0.88 eV Å along [1 0 0] and next to nothing across it.", "Spins at the conduction edge: the band's two branches lie 12 meV apart. The edge lies 0.015 Å⁻¹ from the zone-boundary point k = (0.5, 0.5, 0), where time reversal makes them meet, and 3.4 meV lower than the band there. Near that point they part by 2αk, with a linear coefficient α of 0.38 eV Å along [1 0 0] and next to nothing across it. The spins keep mostly to one axis, along [0 1 0]. Their component along it makes up 100% of their squared length, with each direction of k weighted by its splitting squared. Rashba's pattern makes up 50% of the spins' squared length, with the same weights."]}, "run_times": {"this_property": ["r²SCAN single point, 2 runs (8 atoms): 14 s (48 k-points) and 21 s (200 k-points) on 4 vCPUs (AMD EPYC).", "r²SCAN single point with band energies, 3 runs (8 atoms, 48 k-points): from 13 s (bands at 23 k-points) to 28 s (bands at 89 k-points) on 4 vCPUs (AMD EPYC), summing to 59 s.", "r²SCAN+SOC single point with band energies (8 atoms, 48 k-points, with a search for the band edges over many further k-points): 43 s on 16 vCPUs (AMD EPYC).", "Together these used 18 vCPU-minutes."]}}